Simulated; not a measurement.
{"formula": "LaMn2C2", "space_group": "I4/mmm", "property": "magnetocrystalline anisotropy and orbital moments", "method": {"name": "r²SCAN with spin–orbit coupling, in the projected form, by second variation, summed by tetrahedra", "program": "dft", "known_error": "On 20 ferromagnetic metals in our tests, given their measured structures and orders, it had the measured easy direction for 16 and the anisotropy constant within a factor of two for 10, but another order can reverse its sign. r²SCAN has no unique form for spins that can tilt. On 60 random magnets with small cells, in the DFT code but with smearing, older PAW data and coarser k-meshes, the spin–orbit part in its multicollinear form, which we trust less, differed from the projected form's by a median of 21%, and had the other sign for 6. In the projected form, second variation came within 10% of self-consistent runs for 56 of the 58 of those that had both."}, "notes": ["The anisotropy field is 2K/M, the magnetic hardness is √(K/μ₀M²), and the bound on the energy product is for a coercivity as large as that field.", "The anisotropy is for 0 K, and includes the dipolar energy. We haven't tested the orbital moments against measurements.", "The remaining notes are on the crystal's structure and ground state.", "r²SCAN can give a metal moments that are too large, or that the real one lacks, and can choose the wrong order."], "values": {"anisotropy_constant_MJ_per_m3": 2.16, "anisotropy_energy_meV_per_magnetic_atom": 0.44, "easy_axis": "c", "direction_is_clear_of_the_k_point_error": true, "anisotropy_field_T": 9.4, "magnetic_hardness_parameter": 2.84, "bound_on_the_energy_product_kJ_per_m3": 67, "spin_magnetisation_T": 0.58, "orbital_moments_μB": {"spins along c": {"La": -0.016, "Mn": 0.024}, "spins along a": {"La": -0.012, "Mn": 0.016}}}, "structure": {"cell": {"a": 3.431, "c": 11.019}, "sites": [["La", "2a", 0, 0, 0], ["Mn", "4d", 0, 0.5, 0.25], ["C", "4e", 0, 0, 0.3422]], "relaxed_in": "r²SCAN", "starting_structure": "a calculated one, made by putting other elements into a structure from the Materials Project or the Crystallography Open Database and relaxing it with the learned potential PET-OMat"}, "ground_state": {"method": "r²SCAN", "program": "dft", "energy_above_hull_meV_per_atom": 62, "magnetic_order": "ferromagnetic"}, "notes_on_the_results": {"notes": ["Spin–orbit coupling is added to the collinear state by second variation. In r²SCAN the spin moments within atomic spheres are La −0.16, Mn 1.73, C −0.15 μB.", "The easy axis is c. Spins at right angles to it, along a, cost 0.44 meV per magnetic atom more, so K = 2.16 MJ/m³, to within about 0.02 from the k-points and how they are summed.", "In meV per magnetic atom, the energy along a less that along c is made of +0.49 from spin–orbit coupling in second variation with smearing, +0.00 from removing the smearing and −0.06 from the dipolar fields between the atoms (without a sample's shape). Half the change in each element's spin–orbit energy is La +0.05, Mn +0.44, C +0.00. That splits what two elements cause together equally between them, and would add up to the first part if second order were exact.", "Orbital moments are means over a site's atoms, projected on orthogonalised (Löwdin) atomic orbitals, in second variation, and positive where parallel to the atom's spin.", "The dipolar part is summed over the spin density of the run without spin–orbit coupling. It leaves out each atom's field on itself, taking an atom to be all the points that lie nearest to it. With touching spheres as the atoms, it would be −0.05 meV per magnetic atom, in place of −0.06.", "In its projected form, r²SCAN sees the spin density only along the direction that is being tested, so a tilt of the spins away from that direction has no exchange field.", "The finest k-mesh has 4,608 points. The directions' energies are summed on it by tetrahedra, which have no smearing but converge more slowly with the k-mesh. The density, the spin and orbital moments and the elements' shares have a Gaussian smearing of 0.1 eV. The PAW data and the cutoff, of 528 eV, are the defaults of the DFT code."]}, "run_times": {"this_property": ["r²SCAN single point (5 atoms, 576 k-points, spin-polarised): 10 s on 4 vCPUs (Intel Xeon).", "NumPy and SciPy, dipolar sum over the spin density: 2 s on 4 vCPUs (Intel Xeon).", "r²SCAN single point with force-theorem magnetic anisotropy, continued from the converged state (5 atoms, 576 k-points, 4,608-point k-mesh for the non-self-consistent bands, spin-polarised): 64 s on 4 vCPUs (Intel Xeon).", "Together these used 5.1 vCPU-minutes."]}}